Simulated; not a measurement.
{"formula": "ScRuPdAl", "space_group": "Pmmm", "property": "Mössbauer parameters", "of": {"nucleus": "99Ru"}, "method": {"name": "r²SCAN", "program": "dft", "known_error": "In our tests its isomer shifts missed 11 measured ones by 0.06 mm/s on average, of a range of 1.9."}, "notes": ["The parameters are for atoms at rest. Velocities are for the γ ray of 89.4 keV. The coupling is eQVzz, for the excited level's tabulated quadrupole moment Q of +231 mb (Stone, IAEA, INDC(NDS)-0833, 2021).", "The isomer shift is against Ru metal, from the density at the nucleus by a straight line that is fitted to the measured shifts of 11 sites. Four of those are complex ions, which we calculated in salts of our own choice. We haven't compared this nucleus's calculated couplings with measured ones."], "values": {"sites": {"Ru": {"isomer_shift_mm_per_s": -0.4, "quadrupole_coupling_mm_per_s": 0.59, "Vzz_1e21_V_per_m2": 7.59, "asymmetry": 0.27, "Vzz_axis": "along b"}}}, "structure": {"cell": {"a": 3.227, "b": 4.298, "c": 4.364}, "sites": [["Sc", "1a", 0, 0, 0], ["Ru", "1f", 0.5, 0.5, 0], ["Pd", "1d", 0.5, 0, 0.5], ["Al", "1g", 0, 0.5, 0.5]], "relaxed_in": "r²SCAN", "starting_structure": "a calculated one from the Alexandria database"}, "ground_state": {"method": "r²SCAN", "program": "dft", "energy_above_hull_meV_per_atom": 35, "magnetic_order": "none"}, "notes_on_the_results": {"notes": ["By Löwdin's projections, Ru's d orbitals hold 7.63 electrons, and dxy + dx²−y² − (dxz + dyz)/2 − dz² is −0.08, with z along the axis of Vzz. These counts move charge from anions to cations, so they compare only between sites with like neighbours, and to about 0.03 electron. A positive imbalance makes Vzz more positive, but uneven p orbitals, which aren't counted, often outweigh it.", "The remaining notes are on the crystal's structure and ground state.", "The crystal lies 35 meV per atom above another structure of this formula, one from our own calculations in space group P4/nmm."]}, "run_times": {"this_property": ["r²SCAN single point with electric field gradients, 2 runs (4 atoms): 10 s (6,552 k-points) and 23 s (16,200 k-points) on 16 vCPUs (AMD EPYC).", "r²SCAN single point (4 atoms, 3,388 k-points): 21 s on 4 vCPUs (AMD EPYC).", "Together these used 10 vCPU-minutes."]}}